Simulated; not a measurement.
{"formula": "HfAu", "space_group": "P4/nmm", "property": "relaxed structure and ground state", "method": {"name": "rVV10", "program": "VASP 6.6.1", "in_general": "The crystal is relaxed with density functional theory in VASP, a plane-wave PAW code, using rVV10, a nonlocal van der Waals functional, with spin. DFT starts from a learned potential's guess (PET-MAD or PET-OMat) where that lies near the starting structure, and from the starting structure too where the guess goes far. A few collinear magnetic orders are tried wherever a moment survives, and the relaxation keeps the starting symmetry unless such an order lowers it. All this is at 0 K, for perfectly ordered crystals, without zero-point energy, spin–orbit coupling or a Hubbard U. VASP gives the energies, forces and stresses, and our own optimiser moves the atoms and the cell, with the stress corrected for the finite cutoff."}, "values": {"volume_Å3_per_atom": 20.01, "density_g_per_cm3": 15.58, "formation_energy_eV_per_atom": -0.53, "band_gap_eV": 0.0, "magnetic_order": "none"}, "structure": {"origin_choice": 2, "cell": {"a": 3.533, "c": 6.415}, "sites": [["Hf", "2c", 0.25, 0.25, 0.1461], ["Au", "2c", 0.25, 0.25, 0.6301]], "relaxed_in": "rVV10", "starting_structure": "a calculated one from the Materials Project", "before_relaxation": {"space_group": "P4/nmm", "origin_choice": 2, "cell": {"a": 3.484, "c": 6.321}, "sites": [["Hf", "2c", 0.25, 0.25, 0.1484], ["Au", "2c", 0.25, 0.25, 0.6286]]}}, "notes_on_the_results": {"notes": ["Relaxed HfAu: space group P4/nmm, 4 atoms in the primitive cell, 20.01 Å³ per atom, 15.58 g/cm³", "Neighbours: Hf has 6 Au (4 at 2.88, 1 at 3.10 and 1 at 3.31 Å) and 8 Hf (4 at 3.12 and 4 at 3.53 Å). Au has 6 Hf (4 at 2.88, 1 at 3.10 and 1 at 3.31 Å) and 4 Au at 3.00 Å.", "Formation energy: −0.530 eV per atom, from hcp Hf (space group P6_3/mmc) and fcc Au (space group Fm-3m).", "Magnetism: no moments. No lower state came from starting with parallel spins.", "Band gap (rVV10): none, so it is a metal. The density of states at the Fermi level, averaged over about 0.1 eV, is 0.49 per eV per atom."]}, "run_times": {"this_calculation": ["VASP, rVV10 single point, 3 runs (4 atoms, light settings): from 28 s (75 k-points, spin-polarised) to 38 s (294 k-points, spin-polarised) on 16 vCPUs (AMD EPYC), summing to 98 s.", "The learned potential PET-OMat, finite-difference Hessian to precondition DFT's relaxation, 2 runs (4 atoms): 7 s each on 4 vCPUs (Intel Xeon).", "VASP, rVV10 relaxation, 2 runs (4 atoms): 2.2 min (1,440 k-points, 3 steps) and 2.6 min (294 k-points, 4 steps) on 16 vCPUs (AMD EPYC).", "VASP, rVV10 single point with band energies (4 atoms, 512 k-points, bands at 148 k-points): 38 s on 16 vCPUs (AMD EPYC).", "Together these used 1.9 vCPU-hours."]}}